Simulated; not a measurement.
{"property": "how strain changes a point defect's energies", "host": "rock-salt ZrN", "formula": "ZrN", "defect": "Cr on a site of Zr", "symbol": "Cr_Zr", "method": "Plane-wave PAW DFT, in a supercell of 128 sites with 6×6×6 k-points, Methfessel–Paxton smearing of 0.2 eV and the defect's own symmetry, at 0 K and without vibrations, dispersion or spin–orbit coupling. It started on that site and was rattled and relaxed, and no other site was searched. PBEsol relaxed the atoms to 0.005 eV/Å without strain, and to 0.01 at each strain of the series. r²SCAN and RPBE each moved the atoms again, without strain. Each method has its own lattice and elastic constants, and its cutoff's middle is 510 eV in PBEsol, 570 eV in r²SCAN and 510 eV in RPBE. Each relaxed cell was searched for lower electronic states of that symmetry. A strained one starts from the unstrained structure and magnetic order, so another form may come lower under strain. Dipoles come from the stress less the perfect supercell's, averaged over the defect's own symmetry.", "known_error": "On about 4×4×4 k-points the main method (PBEsol, or RPBE in Fe, Co and Ni) missed 63 measured volumes of solutes and vacancies in elemental metals by just over 25% of their mean size on average, with every clear sign right, which narrowly fails a mark that was set beforehand. It was worst in iron and for both vacancies that were checked, whose contractions came out about twice the measured ones. No compound was checked. The series' departures from straight lines depend on the k-mesh, and are unsure.", "definitions": "Strain and stress are positive in tension. The conventional cell's a lies along x and its b in the plane of x and y, and tensors are listed as xx, yy, zz, yz, xz and xy. The elastic dipole is minus the formation energy's slope in the strain, with the atoms' chemical potentials fixed. The relaxation volume is that energy's slope in the pressure, where 1 Å³ is 6.24 meV/GPa. It's the crystal's change of volume at a fixed number of sites. An atom's listed neighbours are only its nearest, and may leave out bonds that are over about a tenth longer. Under biaxial strain the crystal is a film on the named plane with a free face, and under uniaxial stress a bar along the named direction with free sides, both by linear elasticity.", "notes": ["At a biaxial strain of +2% in PBEsol, the defect may have changed its form, as its spin moved."], "host_crystal": {"space_group": "Fm-3m", "a_b_c_Å": {"PBEsol": [4.552, 4.552, 4.552], "r²SCAN": [4.586, 4.586, 4.586], "RPBE": [4.619, 4.619, 4.619]}, "volume_per_atom_Å3": {"PBEsol": 11.79, "r²SCAN": 12.06, "RPBE": 12.32}, "bulk_modulus_GPa": {"PBEsol": 269, "r²SCAN": 262, "RPBE": 237}, "elastic_constants_in_PBEsol_GPa": {"C11": 582, "C12": 112, "C44": 124}}, "structure_in_PBEsol": {"point_group_within_0.04_Å": "m-3m", "in_words": "One Cr has 6 N at 2.20 Å, and lies on a site of Zr, which in the perfect crystal has 6 neighbours at a mean 2.28 Å. The largest moments, in μB, are 2.06 on Cr.", "nearest_atoms_Å": ["Cr 0.00 0.00 0.00", "N 2.20 0.00 0.00", "N 0.00 0.00 -2.20", "N 0.00 0.00 2.20", "N 0.00 -2.20 0.00", "N 0.00 2.20 0.00", "N -2.20 0.00 0.00"]}, "change_in_the_cell's_moment_μB": {"PBEsol": 1.9, "r²SCAN": 2.4, "RPBE": 2.2}, "guest's_moment_μB": {"PBEsol": 2.1, "r²SCAN": 2.5, "RPBE": 2.4}, "Bader_charges_and_volumes_in_PBEsol": "Cr +1.33 e and 9.3 Å³; the perfect host's N -1.87 e and 12.0 Å³; the perfect host's Zr +1.87 e and 11.6 Å³", "elastic_dipole_eV": {"PBEsol": [-9.2, -9.2, -9.2, 0.0, 0.0, 0.0], "r²SCAN": [-8.2, -8.2, -8.2, 0.0, 0.0, 0.0], "RPBE": [-7.4, -7.4, -7.4, 0.0, 0.0, 0.0]}, "relaxation_volume_Å3": {"PBEsol": -5.5, "r²SCAN": -5.0, "RPBE": -5.0}, "slopes_of_the_formation_energy": {"meV_per_%_of_biaxial_strain": {"(0 0 1)": {"PBEsol": 148, "r²SCAN": 130, "RPBE": 116}}, "meV_per_%_of_strain_under_uniaxial_stress": {"[1 0 0]": {"PBEsol": 62, "r²SCAN": 53, "RPBE": 48}}}, "agreement_of_the_methods": "Each of the defect's volumes and slopes has 3 methods. Of the 3 that aren't close to zero, they agree on every sign, and their range is a median 22% of the largest size.", "series_in_PBEsol": {"hydrostatic_pressure": {"volume_change_%": [-1.5, 0.0, 1.5], "pressure_GPa": [4.17, 0.0, -3.89], "defect": {"change_in_formation_energy_meV": [-143, 0, 133], "mean_distance_from_Cr_to_its_6_nearest_N_Å": [2.186, 2.198, 2.211]}}, "biaxial_strain_on_(0 0 1)": {"strain_%": [-2.0, -1.0, 0.0, 1.0, 2.0], "stress_GPa": [-14.84, -6.95, 0.0, 6.1, 11.43], "volume_change_per_unit_strain": 1.61, "defect": {"change_in_formation_energy_meV": [-352, -162, 0, 135, 239], "mean_distance_from_Cr_to_its_6_nearest_N_Å": [2.172, 2.185, 2.198, 2.213, 2.233]}}, "uniaxial_stress_along_[1 0 0]": {"strain_%": [-1.0, 0.0, 1.0], "stress_GPa": [-5.77, 0.0, 5.15], "volume_change_per_unit_strain": 0.68, "defect": {"change_in_formation_energy_meV": [-69, 0, 56], "mean_distance_from_Cr_to_its_6_nearest_N_Å": [2.193, 2.198, 2.204]}}}, "run_times": ["PBEsol relaxation, in the DFT code (128 atoms): 328 s on 32 vCPUs (Intel Xeon).", "PBEsol relaxation and search for lower states of the perfect supercell, in the DFT code (128 atoms): 114 s on 32 vCPUs (Intel Xeon).", "PBEsol relaxation and search for lower states, in the DFT code (128 atoms): 459 s on 32 vCPUs (Intel Xeon).", "PBEsol relaxations and searches for lower states under strain of the perfect supercell, in the DFT code, 3 runs (128 atoms): 236 to 870 s each on 32 vCPUs (AMD EPYC, Intel Xeon).", "PBEsol relaxations and searches for lower states under strain, in the DFT code, 3 runs (128 atoms): 320 to 3,102 s each on 32 vCPUs (AMD EPYC).", "r²SCAN relaxation and search for lower states of the perfect supercell, in the DFT code (128 atoms): 167 s on 32 vCPUs (Intel Xeon).", "r²SCAN relaxation and search for lower states, in the DFT code (128 atoms): 312 s on 32 vCPUs (AMD EPYC).", "RPBE relaxation and search for lower states of the perfect supercell, in the DFT code (128 atoms): 165 s on 32 vCPUs (Intel Xeon).", "RPBE relaxation and search for lower states, in the DFT code (128 atoms): 222 s on 32 vCPUs (AMD EPYC)."]}